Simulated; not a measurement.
{"molecule": "HfBr(NMe2)3", "what": "The cross section and rate for the ionisation of bromotris(dimethylamido)hafnium by electrons, with its polarisability, in the gas", "formula": "C6H18BrHfN3", "ligands": {"NMe2": "dimethylamido"}, "about": "Each species is calculated as one molecule in vacuum, in its lowest form found. Molecules are chosen to fill series, and some have never been made.", "series": ["The ions of Hf(NMe2)3X, in the gas", "The ions of HfBr₄₋ₙ(NMe2)ₙ, in the gas", "The ions of HfBr(NMe2)ₙ, in the gas"], "method": {"structure": "The lowest form found of the neutral, a singlet, from starts that the learned potential OrbMol-v2 proposed. It was relaxed in ωB97X-D3(BJ), in PySCF.", "cross_section": "The binary-encounter-Bethe (BEB) model of Kim and Rudd (Phys. Rev. A 50, 3954), a formula with no fitted constant, on the binding and kinetic energies of Hartree–Fock orbitals from PySCF 2.15.1. Those are in def2-TZVP. The level with the largest share (98%) of the orbital that ωB97X-D3(BJ)'s ion lacks is moved to ωB97M-V's vertical ionisation energy, as is any that lies above that, and the others keep Hartree–Fock's energies, which are often too deep. The rates depend strongly on those levels, so they're rougher than the peak. It's the total over all the ions that a collision gives, but leaves out excitation followed by autoionisation. Orbitals of like energies are listed together. Atoms beyond Ne have that basis uncontracted, and SBKJC core potentials, after Huo and Kim (Chem. Phys. Lett. 319, 576). Ionisation from those cores is left out.", "on_G₀W₀'s_levels": "The same sum, on ωB97X-D3(BJ)'s orbitals in that basis, with their binding energies from PySCF's G₀W₀ (density-fitted, by analytic continuation), and with no level moved. Each estimates a band of the photoelectron spectrum, without spin–orbit coupling, though beyond about 20 eV a real band often breaks up into satellites. Levels that DFT puts deeper than 40 eV only keep DFT's energies, and are marked so. A level's make-up is Löwdin's, in the free atoms' orbitals.", "dipole_and_polarisability": "ωB97M-V without its VV10 term, in PySCF, with all electrons in x2c-TZVPPall and diffuse functions. The polarisability is the electronic part alone, from the dipole in small static fields."}, "checks_against_measurements": ["On 1 measured peak cross section of a transition metal's compound, BEB on Hartree–Fock's levels is off by 0.30 Å² (2.0%), but that is too few to judge. BEB on G₀W₀'s levels is off by 9.7%.", "The rates, and the cross sections away from the peak, aren't checked.", "On 23 measured first photoelectron bands of transition metals' compounds (mostly closed shells), G₀W₀ is off by a mean of 0.25 eV (2.6%) and at most 0.7 eV, which passes the limit of 5% that was set beforehand. Their deeper levels aren't checked.", "On 16 measured polarisabilities (of hydrides, halides, three metallocenes and OsO4), ωB97M-V is off by a mean of 0.31 Å³ (3.6%), which passes the limit of 6% that was set beforehand, as do its trends. It had no case like this one, so this counts as unchecked."], "vertical_ionisation_energy_eV": {"ωB97M-V": 8.18, "PBE0-D3(BJ)": 7.84, "r²SCAN-D4": 7.52, "B2GP-PLYP-D3(BJ)": 8.15}, "Hartree–Fock_orbitals_[binding_eV,kinetic_eV,electrons]": [[9.5, 38.4, 6, "moved to the ionisation energy"], [10.8, 19.1, 4], [11.8, 23.6, 2], [12.6, 36.8, 2], [12.7, 41.0, 4], [14.1, 33.3, 6], [14.8, 27.4, 6], [16.4, 33.5, 6], [17.0, 27.7, 10], [17.6, 27.9, 2], [22.5, 39.8, 6], [26.0, 36.7, 6], [26.8, 13.9, 2], [32.0, 47.2, 6], [44.8, 42.8, 6], [81.3, 33.1, 2], [306.3, 436.0, 12], [422.6, 601.9, 6]], "BEB_cross_section_Å²": {"10 eV": 1.06, "12 eV": 2.52, "15 eV": 5.69, "20 eV": 12.4, "30 eV": 22.1, "50 eV": 30.1, "70 eV": 31.7, "100 eV": 30.7, "200 eV": 24.3, "500 eV": 14.2, "1000 eV": 8.57}, "its_peak": {"eV": 72, "Å²": 31.7}, "BEB_rate_coefficient_for_Maxwellian_electrons_m³_per_s": {"kT = 2 eV": {"value": 1.4e-15, "with_the_methods'_highest_and_lowest_ionisation_energies": [1.4e-15, 2e-15]}, "kT = 3 eV": {"value": 8.7e-15, "with_the_methods'_highest_and_lowest_ionisation_energies": [8.7e-15, 1.1e-14]}, "kT = 5 eV": {"value": 4.8e-14, "with_the_methods'_highest_and_lowest_ionisation_energies": [4.8e-14, 5.5e-14]}, "kT = 10 eV": {"value": 2.3e-13, "with_the_methods'_highest_and_lowest_ionisation_energies": [2.3e-13, 2.5e-13]}}, "on_G₀W₀'s_levels": {"G₀W₀_levels_[binding_eV,kinetic_eV,electrons,make-up]": [[8.5, 39.4, 6, "63% N 2p"], [10.1, 19.8, 4, "83% Br 4p"], [10.8, 28.2, 2, "61% Br 4p"], [11.4, 42.2, 4, "41% N 2p, 20% C 2p"], [11.5, 33.9, 2, "30% N 2p, 23% Br 4p"], [13.2, 33.7, 6, "52% C 2p, 33% H 1s"], [13.9, 28.1, 6, "59% C 2p, 38% H 1s"], [15.1, 33.9, 6, "49% C 2p, 26% N 2p"], [15.6, 28.3, 10, "50% C 2p, 24% H 1s"], [16.1, 27.9, 2, "46% C 2p, 23% N 2p"], [19.9, 40.9, 6, "32% H 1s, 22% C 2s"], [22.5, 14.0, 2, "91% Br 4s"], [22.9, 37.9, 6, "47% C 2s, 31% H 1s"], [27.2, 47.8, 6, "41% N 2s, 27% C 2s"], [40.5, 42.7, 6, "96% Hf 5p", "DFT's"], [72.6, 33.5, 2, "96% Hf 5s", "DFT's"], [280.3, 435.5, 12, "99% C 1s", "DFT's"], [391.6, 601.4, 6, "100% N 1s", "DFT's"]], "BEB_cross_section_Å²": {"10 eV": 0.75, "12 eV": 2.7, "15 eV": 6.6, "20 eV": 14.5, "30 eV": 25.4, "50 eV": 33.8, "70 eV": 35.3, "100 eV": 34.0, "200 eV": 26.6, "500 eV": 15.4, "1000 eV": 9.31}, "its_peak": {"eV": 70, "Å²": 35.3}, "BEB_rate_coefficient_for_Maxwellian_electrons_m³_per_s": {"kT = 2 eV": 1.4e-15, "kT = 3 eV": 9.5e-15, "kT = 5 eV": 5.5e-14, "kT = 10 eV": 2.6e-13}, "agreement": "Its first level, at 8.53 eV, is 4% above ωB97M-V's vertical ionisation energy without its spin–orbit shift. Its peak is 11% above that on Hartree–Fock's levels, and its rate at kT = 3 eV is 9% above theirs."}, "in_ωB97M-V": {"dipole_moment_D": 3.19, "mean_polarisability_Å³": 25.1}, "atoms_in_ωB97X-D3(BJ)_Å": "Hf 0.000 0.000 0.000; Br -1.600 1.131 -1.638; C -1.779 -2.207 0.558; N -0.406 -1.970 0.145; C 0.343 -3.179 -0.114; H -2.358 -2.753 -0.211; H -2.306 -1.248 0.730; H -1.836 -2.780 1.504; H 0.412 -3.817 0.788; H -0.122 -3.786 -0.915; H 1.369 -2.930 -0.427; C -0.524 0.310 3.141; N -0.166 0.818 1.837; C 0.091 2.248 1.813; H 0.284 0.476 3.879; H -1.438 0.797 3.534; H -0.712 -0.774 3.088; H 0.346 2.582 0.788; H 0.941 2.528 2.465; H -0.792 2.836 2.127; C 3.095 0.810 -0.047; N 1.910 0.208 -0.615; C 2.109 -0.335 -1.948; H 3.917 0.076 0.053; H 3.470 1.645 -0.671; H 2.876 1.206 0.956; H 2.422 0.440 -2.673; H 2.865 -1.143 -1.959; H 1.166 -0.770 -2.337", "run_times": ["ωB97X-D3(BJ) relaxations of a neutral species, with its vibrations, and its single points in four functionals and with spin–orbit coupling, and its ions at that structure, its Hartree–Fock orbitals and its dipole in small fields, in PySCF (29 atoms): 2,583 s on 16 vCPUs (AMD EPYC).", "ωB97X-D3(BJ) single points of a neutral and its cation, with the neutral's Hartree–Fock orbitals and G0W0 levels, in PySCF (29 atoms): 365 s on 16 vCPUs (AMD EPYC)."]}